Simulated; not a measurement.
{"formula": "FeZr4Se8", "space_group": "C2/m", "property": "band gap", "method": {"name": "HSE06, without phonons or spin–orbit coupling", "program": "dft", "known_error": "In our tests HSE06 left no gap in two magnets that are measured to have one of about 1 eV or more."}, "notes": ["The calculation keeps the crystal's symmetry, so it could miss a gap that needs orbitals or charges to order, or atoms to pair.", "The remaining notes are on the crystal's structure and ground state.", "Without a U, r²SCAN can turn an insulating sulfide or selenide with moments into a metal, as r²SCAN did GaV₄S₈ in our tests, though most such metals had no gap in HSE06 either.", "r²SCAN can give a metal moments that are too large, or that the real one lacks, and can choose the wrong order.", "r²SCAN puts the magnetic metals Cr, Fe and Co too low in energy beside many of their compounds, so this crystal's energy above the hull may be too high."], "values": {"band_gap_eV": 0.0}, "structure": {"cell": {"a": 12.37, "b": 7.557, "c": 9.014, "beta": 133.55}, "sites": [["Fe", "2a", 0, 0, 0], ["Zr", "4h", 0, 0.2429, 0.5], ["Zr", "4i", 0.2467, 0, 0.9947], ["Se", "4i", 0.2133, 0, 0.6673], ["Se", "4i", 0.2886, 0, 0.3322], ["Se", "8j", 0.0347, 0.2502, 0.8316]], "relaxed_in": "r²SCAN", "starting_structure": "a calculated one from the Materials Project"}, "ground_state": {"method": "r²SCAN", "program": "dft", "energy_above_hull_meV_per_atom": 49, "band_gap_eV": 0.0, "magnetic_order": "antiferromagnetic"}, "run_times": {"this_property": ["HSE06 single point with band energies, 2 runs (26 atoms, 24 k-points, bands at 9 k-points, spin-polarised): 22 to 28 min each on 32 vCPUs (AMD EPYC).", "PBEsol+U single point, 2 runs (26 atoms, 4 k-points, spin-polarised): 18 to 20 s each on 4 vCPUs (AMD EPYC).", "PBEsol+U search for the lowest filling of the orbitals (26 atoms, 4 k-points, spin-polarised, light settings): 2.6 min on 4 vCPUs (AMD EPYC).", "Together these used 27 vCPU-hours."]}}